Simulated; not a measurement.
{"material": "amorphous Ge₄₉In₂₀Se₃₁", "nominal_atomic_percent": {"Ge": 49.0, "In": 20.0, "Se": 31.0}, "how_its_cells_were_made": "A learned potential (a NEP) cooled 6 melts of about 100 atoms (starting temperature 1200 K) at 0.7 K/ps, under 0.3 GPa, and another, PET-MAD, annealed them. VASP, in r²SCAN+rVV10 without spin, then relaxed each glass's atoms and volume at 0 K. The melts were cooled under a load, which was chosen to bring six trial glasses near their measured densities. So fast a quench leaves more disorder than a real glass has, and the composition may really crystallise or unmix.", "cell": "Number 1 of 6. One cell's values scatter about the glass's.", "atoms_in_the_cell": {"Ge": 49, "In": 20, "Se": 31}, "structure": {"method": "A learned potential's quench, last relaxed in r²SCAN+rVV10 by our DFT code.", "cubic_cell_side_angstrom": 13.713, "positions_angstrom": {"Ge": [[4.57, 5.24, 6.65], [0.53, 5.67, 9.91], [5.13, 9.19, 10.88], [13.61, 11.79, 11.39], [1.21, 9.98, 6.97], [8.71, 11.41, 12.23], [4.33, 1.14, 10.84], [4.34, 12.64, 7.38], [1.5, 9.47, 9.41], [5.53, 2.89, 9.66], [8.5, 11.85, 6.83], [10.39, 2.56, 4.45], [1.84, 2.93, 7.77], [9.23, 4.95, 7.03], [4.08, 7.6, 7.07], [1.05, 1.13, 9.19], [0.81, 2.02, 11.49], [6.82, 13.54, 0.3], [3.73, 4.94, 12.46], [2.24, 11.54, 10.74], [3.03, 13.37, 9.36], [6.8, 10.0, 9.34], [13.43, 8.0, 10.39], [2.56, 11.78, 5.96], [5.9, 0.43, 3.75], [6.45, 8.21, 12.74], [2.69, 1.94, 5.63], [2.99, 2.52, 12.49], [2.93, 5.74, 10.29], [8.79, 8.5, 9.23], [8.42, 6.93, 12.02], [10.15, 10.17, 5.97], [4.96, 0.91, 6.1], [3.97, 10.61, 4.36], [10.18, 5.09, 4.7], [7.4, 12.14, 10.31], [12.7, 10.37, 5.75], [8.67, 1.48, 8.23], [9.28, 12.93, 8.96], [3.49, 7.98, 9.48], [0.57, 7.99, 12.81], [3.1, 4.27, 4.83], [5.42, 9.07, 5.62], [5.71, 13.09, 11.79], [6.49, 2.29, 7.5], [6.17, 10.88, 7.16], [4.25, 11.14, 12.09], [3.72, 4.17, 8.68], [6.87, 4.33, 6.2]], "In": [[12.96, 1.94, 2.06], [2.64, 6.6, 0.59], [7.04, 3.88, 3.55], [6.27, 4.13, 11.94], [1.48, 7.96, 3.07], [12.44, 7.32, 7.19], [11.76, 11.19, 9.13], [11.77, 11.03, 1.34], [1.0, 13.65, 4.82], [8.32, 1.49, 2.43], [3.9, 2.49, 1.25], [10.81, 7.89, 11.15], [2.29, 13.04, 0.36], [7.71, 8.18, 4.57], [4.82, 10.53, 0.94], [0.51, 4.8, 4.16], [10.84, 0.61, 10.91], [12.44, 4.77, 0.14], [10.15, 5.2, 9.68], [10.25, 12.93, 3.3]], "Se": [[9.17, 2.64, 10.35], [12.27, 12.71, 5.68], [13.03, 0.4, 12.6], [8.6, 6.14, 3.14], [3.56, 0.45, 2.73], [7.53, 6.43, 9.76], [0.51, 10.37, 13.43], [0.18, 13.29, 2.3], [5.92, 11.62, 3.38], [10.38, 2.68, 7.0], [9.44, 9.99, 3.69], [5.17, 7.82, 1.04], [13.02, 3.99, 11.3], [12.56, 0.41, 8.78], [9.33, 8.0, 6.83], [13.17, 9.71, 3.49], [0.88, 4.02, 1.5], [12.87, 2.52, 4.67], [10.84, 2.93, 0.98], [9.3, 13.49, 13.28], [8.41, 13.63, 5.32], [12.1, 7.31, 0.11], [8.43, 4.91, 13.18], [10.85, 10.47, 12.01], [1.85, 7.83, 5.98], [7.57, 10.08, 0.2], [6.39, 2.27, 0.28], [0.04, 4.63, 7.79], [12.17, 6.45, 4.43], [2.6, 10.39, 2.4], [4.37, 4.65, 2.78]]}}, "density": {"method": "The volume that VASP's r²SCAN+rVV10 gave after the learned potential's quench.", "known_error": "It was about 4% under the measured density in 32 chalcogenide glasses and films.", "g_per_cm3": 5.35}, "thermal_conductivity": {"method": "Calculated by the harmonic theory of Allen and Feldman, in r²SCAN+rVV10 without spin, by our plane-wave PAW DFT code. That relaxed the cell's atoms again at its volume, to 0.003 eV/Å, and found its force constants by perturbation theory, at 300 eV and Γ. They were interpolated to 4×4×4 wavevectors. The long-ranged forces of the Born charges are left out in this cell, where the filled and empty levels at that k-point, which may be a defect's, lie within 0.5 eV, and the levels there are smeared by 0.05 eV. A mode's diffusivity sums its couplings to the others by the heat flux, and we gave that sum's delta function a Gaussian's standard deviation of 0.42 meV, which is four spacings of the lower half of the modes. The modes have Bose–Einstein statistics, and the structure is frozen at every temperature. Anharmonicity, the long free paths of sound waves, any electrons' heat and a film's interfaces are left out.", "known_error": "It usually reads low, and it failed its check on changes. For about 35 chalcogenide glasses and films at room temperature, it gave a median of about 0.75 of the measured value, and 0.6 to 1.15 for eight in ten. Most bulk selenides read about 0.7, as did Ge₂Sb₂Te₅, the best-measured film, while one laboratory's films and two Te-rich glasses mostly read high. It followed the changes among bulk Ge–Ga–Se glasses, but among like tellurides it did worse than assuming none. Other temperatures are unchecked, and many such glasses soften or crystallise below 600 K.", "at_300_k_w_per_m_k": 0.225, "along_x_y_and_z_at_300_k_w_per_m_k": [0.241, 0.227, 0.206], "by_temperature_w_per_m_k": {"100 K": 0.196, "150 K": 0.212, "200 K": 0.219, "250 K": 0.223, "300 K": 0.225, "400 K": 0.227, "500 K": 0.228, "600 K": 0.228}}, "run_times": ["r²SCAN+rVV10 relaxation, perturbation theory and Allen–Feldman sums in our DFT code (100 atoms): 914 s on 16 vCPUs (AMD EPYC)."]}